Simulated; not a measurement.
{"formula": "Sc3ZnC2", "space_group": "P6_3/mmc", "property": "magnetic ground state among collinear orders", "method": {"name": "r²SCAN", "program": "dft", "known_error": "On metals with no moment on V to Ni or in an f shell in our tests, it told rightly whether a magnet has a net moment or is an antiferromagnet in 4 of 7, gave moments to 7 of 18 that have no magnetic order, and made weak magnets' moments several times too large. Its competing phases and elements may have used any of our builds. Put on one zero, their energies agreed within 0.13 meV per atom in nine of ten, but about one magnetic run in fifty ended in another state."}, "notes": ["The moments are spins alone, and a site's is that within a sphere whose radius is about 0.4 of its atom's shortest bond.", "A label such as Sc2 counts that element's sites, in the structure's order.", "The polarisation is averaged over about 0.1 eV."], "caution": "Some of these results are doubtful; see the notes after them.", "structure": {"cell": {"a": 3.373, "c": 19.318}, "sites": [["Sc", "2a", 0, 0, 0], ["Sc", "4f", "1/3", "2/3", 0.1285], ["Zn", "2b", 0, 0, 0.25], ["C", "4f", "1/3", "2/3", 0.5746]], "relaxed_in": "r²SCAN", "starting_structure": "a calculated one from the Open Quantum Materials Database"}, "values": {"magnetic_order": "ferromagnetic", "kind_of_order_is_decided_in_this_method": false, "net_moment_μB_per_formula_unit": 0.31, "magnetisation_T": 0.038, "site_moments_μB": {"Sc2": 0.03, "Zn": 0.07}, "spin_polarisation_at_fermi_level_percent": 69, "list_of_orders": [{"order": "parallel spins", "energy_meV_per_magnetic_atom": 0}, {"order": "no moments", "energy_meV_per_magnetic_atom": 5.9}]}, "ground_state": {"method": "r²SCAN", "program": "dft", "energy_above_hull_meV_per_atom": 132}, "notes_on_the_results": {"notes": ["By their coarse meshes of k-points, the list's energies can be several meV off.", "The magnetic order is undecided, since the lowest states are too close to rank with confidence. One of them has no moments, and the values are for another. DFT often gives a metal weak moments that the real one lacks, so this one's may not be real.", "No state is clearly lower than this one, of those found from five collinear starts. The list's distances and energies, per magnetic atom, are from rougher runs with fewer k-points, on the structure relaxed from parallel spins. With the full k-points, and relaxed only where that promised a gain, the best other state lies 3.9 meV per magnetic atom higher. One rougher run, whose opposed spins are slight within the atomic spheres, ended 1.0 meV per magnetic atom above parallel spins, and isn't counted among the other states. The atoms that count as magnetic here are 2/3 of the Sc and all of the Zn."]}}